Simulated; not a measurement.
{"formula": "K2Zn2CrSe4", "space_group": "C2/m", "property": "refractive index and optical absorption", "method": {"name": "r²SCAN+rVV10 by independent particles, moved to HSE06's gap, without excitons, local fields, phonons or spin–orbit coupling", "program": "dft", "known_error": "We have no test on magnets, and in our tests on 54 other crystals with direct gaps over 1.2 eV, it missed the refractive index measured below the gap by 3% on average."}, "notes": ["HSE06 can open a false gap in a magnetic chalcogenide, pnictide or intermetallic compound of V, Cr, Fe, Co or Ni that is really a metal, or make a real gap far too wide: in one of our tests three times the measured one.", "The onsets share the error of HSE06's gap. In our tests on 44 magnetic insulators of 3d metals, HSE06 missed the measured gap, mostly an edge of absorption, by 0.7 eV on average, and was usually too wide.", "The remaining notes are on the crystal's structure and ground state.", "Without a U, the gap in r²SCAN+rVV10 of a compound with moments on an open d shell can be several times too narrow.", "r²SCAN+rVV10 can choose the wrong magnetic order, or give one to a crystal that really has none."], "caution": "Some of these results are doubtful; see the notes after them.", "values": {"refractive_index_at_long_wavelengths": 2.19, "electronic_permittivity": 4.8, "refractive_index_at_589_nm": 2.27, "refractive_index_at_589_nm_by_polarisation": {"nearly perpendicular to the ab plane": 2.21, "at 3° from a": 2.29, "along b": 2.31}, "birefringence_at_long_wavelengths": 0.084, "birefringence_at_589_nm": 0.103, "abbe_number": 19, "onset_of_direct_absorption_at_1_per_μm_eV": 3.77, "onset_above_band_gap_eV": 0.74, "onset_of_direct_absorption_at_10_per_μm_eV": 4.24, "direct_absorption_at_589_nm_per_μm": 0, "efficiency_of_an_ideal_solar_cell_0.5_μm_thick_by_direct_absorption_percent": 0.8}, "structure": {"cell": {"a": 15.947, "b": 3.881, "c": 7.435, "beta": 107.64}, "sites": [["K", "4i", 0.1227, 0, 0.5377], ["Zn", "4i", 0.3283, 0, 0.0101], ["Cr", "2a", 0, 0, 0], ["Se", "4i", 0.2172, 0, 0.1988], ["Se", "4i", 0.4789, 0, 0.2151]], "relaxed_in": "r²SCAN+rVV10", "starting_structure": "a calculated one from the Alexandria database"}, "ground_state": {"method": "r²SCAN+rVV10", "program": "dft", "energy_above_hull_meV_per_atom": 8, "magnetic_order": "antiferromagnetic"}, "notes_on_the_results": {"notes": ["Every transition is moved up by 1.57 eV, which makes the least direct gap 3.13 eV, as in HSE06. The band gap in HSE06 is 3.04 eV, and without phonons nothing is absorbed between the two.", "The transition across r²SCAN+rVV10's least direct gap is forbidden or nearly so: its Kane energy 2|p|²/m is under 0.01 eV. The first transition at that point whose mean Kane energy is 1 eV or more lies 2.91 eV higher.", "Direct absorption that is under 1 per μm, but can still matter in a thick piece, begins at the least direct gap of 3.13 eV.", "Some polarisation reaches 1 per μm at 3.62 eV, and at 4.15 eV all of them do, a spread of 0.52 eV. The first polarisation lies at 21° from c and the last at 38° from a, 89° apart. In between, the strongest absorption falls back to 0.70 per μm, at 3.72 eV.", "Up to 10 eV, the mean ε₂, smoothed by 0.1 eV, has a peak of 8.9 at 7.0 eV.", "Sunlight (AM1.5G) offers 1.7 mA/cm² above the band gap of 3.04 eV, of which a film 500 nm thick on a mirror, with no reflection at its front, absorbs 0.3 by direct transitions. With only the radiative loss of a perfect absorber with that gap, a film's efficiency would be 0.8%. That is as uncertain as the absorption near the edge.", "The shift exceeds the gap that it corrects, so the strength of the absorption near the edge is uncertain. Where that absorption is strong, the index is uncertain too, even at long wavelengths. In a magnet one shift for all transitions is crude, and those within an ion's own shell, which colour many such crystals, are missing."]}, "run_times": {"this_property": ["HSE06 single point with band energies (18 atoms, 24 k-points, bands at 3 k-points, spin-polarised): 62 s on 16 vCPUs (Intel Xeon).", "r²SCAN+rVV10 single point with independent-particle optics (18 atoms, 96 k-points, 48-point k-mesh for the optics, 211 bands, k·p interpolation between the k-points, spin-polarised): 2.1 min on 16 vCPUs (AMD EPYC).", "r²SCAN+rVV10 single point with independent-particle optics (18 atoms, 96 k-points, 1 k-point for the optics, 42 empty bands, spin-polarised): 66 s on 16 vCPUs (Intel Xeon).", "Together these used 67 vCPU-minutes."]}}